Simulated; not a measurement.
{"molecule": "WCl5(AsH3)", "what": "The cross section and rate for the ionisation of (arsine)pentachlorotungsten by electrons, with its polarisability, in the gas", "formula": "H3AsCl5W", "ligands": {"AsH3": "arsine"}, "about": "Each species is calculated as one molecule in vacuum, in its lowest form found. Molecules are chosen to fill series, and some have never been made.", "series": ["The ions of MCl5(AsH3), in the gas", "The ions of WCl5L (L neutral), in the gas"], "method": {"structure": "The lowest form found of the neutral, a doublet, from starts that the learned potential OrbMol-v2 proposed. It was relaxed in ωB97X-D3(BJ), in PySCF.", "cross_section": "The binary-encounter-Bethe (BEB) model of Kim and Rudd (Phys. Rev. A 50, 3954), a formula with no fitted constant, on the binding and kinetic energies of Hartree–Fock orbitals from PySCF 2.15.1. Those are in def2-TZVP. The level with the largest share (88%) of the orbital that ωB97X-D3(BJ)'s ion lacks is moved to ωB97M-V's vertical ionisation energy, as is any that lies above that, and the others keep Hartree–Fock's energies, which are often too deep. The rates depend strongly on those levels, so they're rougher than the peak. It's the total over all the ions that a collision gives, but leaves out excitation followed by autoionisation. Orbitals of like energies are listed together. Atoms beyond Ne have that basis uncontracted, and SBKJC core potentials, after Huo and Kim (Chem. Phys. Lett. 319, 576). Ionisation from those cores is left out.", "on_G₀W₀'s_levels": "The same sum, on ωB97X-D3(BJ)'s orbitals in that basis, with their binding energies from PySCF's G₀W₀ (density-fitted, by analytic continuation), and with no level moved. Each estimates a band of the photoelectron spectrum, without spin–orbit coupling, though beyond about 20 eV a real band often breaks up into satellites. Levels that DFT puts deeper than 40 eV only keep DFT's energies, and are marked so. A level's make-up is Löwdin's, in the free atoms' orbitals. Each spin has levels of its own, which only roughly stand for the ion's multiplets.", "dipole_and_polarisability": "ωB97M-V without its VV10 term, in PySCF, with all electrons in x2c-TZVPPall and diffuse functions. The polarisability is the electronic part alone, from the dipole in small static fields."}, "checks_against_measurements": ["On 1 measured peak cross section of a transition metal's compound, BEB on Hartree–Fock's levels is off by 0.30 Å² (2.0%), but that is too few to judge. BEB on G₀W₀'s levels is off by 9.7%.", "The rates, and the cross sections away from the peak, aren't checked.", "On 23 measured first photoelectron bands of transition metals' compounds (mostly closed shells), G₀W₀ is off by a mean of 0.25 eV (2.6%) and at most 0.7 eV, which passes the limit of 5% that was set beforehand. Their deeper levels aren't checked.", "On 16 measured polarisabilities (of hydrides, halides, three metallocenes and OsO4), ωB97M-V is off by a mean of 0.31 Å³ (3.6%), which passes the limit of 6% that was set beforehand, as do its trends. It had no case like this one, so this counts as unchecked."], "doubts": ["Some of these results are doubtful; see the notes after them."], "vertical_ionisation_energy_eV": {"ωB97M-V": 8.56, "PBE0-D3(BJ)": 8.23, "r²SCAN-D4": 7.96, "B2GP-PLYP-D3(BJ)": 8.03}, "Hartree–Fock_orbitals_[binding_eV,kinetic_eV,electrons]": [[10.8, 40.5, 1, "moved to the ionisation energy"], [11.5, 22.9, 2], [11.7, 25.7, 3], [12.2, 24.7, 3], [12.5, 24.8, 5], [12.8, 23.8, 1], [14.1, 22.6, 3], [14.4, 22.8, 6], [15.2, 21.1, 3], [15.5, 27.0, 2], [15.8, 24.7, 1], [16.0, 15.7, 2], [16.1, 19.9, 1], [16.2, 22.4, 1], [16.6, 23.5, 2], [16.7, 25.9, 1], [25.1, 10.3, 2], [29.2, 15.8, 4], [29.7, 15.8, 4], [30.6, 14.2, 2], [56.8, 50.5, 2], [58.3, 50.3, 2], [59.2, 50.1, 2], [98.7, 37.0, 2]], "BEB_cross_section_Å²": {"10 eV": 0.12, "12 eV": 0.383, "15 eV": 2.63, "20 eV": 8.51, "30 eV": 16.4, "50 eV": 22.6, "70 eV": 23.6, "100 eV": 22.7, "200 eV": 17.6, "500 eV": 10.2, "1000 eV": 6.1}, "its_peak": {"eV": 70, "Å²": 23.6}, "BEB_rate_coefficient_for_Maxwellian_electrons_m³_per_s": {"kT = 2 eV": {"value": 4.3e-16, "with_the_methods'_highest_and_lowest_ionisation_energies": [4.3e-16, 4.9e-16]}, "kT = 3 eV": {"value": 4e-15, "with_the_methods'_highest_and_lowest_ionisation_energies": [4e-15, 4.2e-15]}, "kT = 5 eV": {"value": 2.9e-14, "with_the_methods'_highest_and_lowest_ionisation_energies": [2.9e-14, 3e-14]}, "kT = 10 eV": {"value": 1.6e-13, "with_the_methods'_highest_and_lowest_ionisation_energies": [1.6e-13, 1.6e-13]}}, "on_G₀W₀'s_levels": {"G₀W₀_levels_[binding_eV,kinetic_eV,electrons,make-up]": [[8.4, 43.0, 1, "50% W 5d, 49% Cl 3p"], [10.7, 23.2, 2, "63% Cl 3p, 24% As 4p"], [10.7, 26.1, 3, "99% Cl 3p"], [11.2, 24.9, 3, "99% Cl 3p"], [11.4, 26.2, 1, "98% Cl 3p"], [11.5, 24.7, 5, "97% Cl 3p"], [12.8, 23.0, 3, "86% Cl 3p"], [13.1, 23.1, 5, "82% Cl 3p"], [13.4, 23.8, 2, "45% Cl 3p, 25% W 5d"], [13.7, 22.1, 2, "72% Cl 3p, 27% W 5d"], [13.9, 27.9, 2, "58% Cl 3p, 30% W 5d"], [14.3, 25.6, 2, "49% Cl 3p, 26% W 5d"], [14.9, 15.3, 1, "42% As 4p, 42% H 1s"], [15.0, 17.2, 3, "35% As 4p, 31% H 1s"], [15.0, 23.3, 2, "68% Cl 3p"], [22.4, 10.5, 2, "61% As 4s, 32% H 1s"], [24.4, 15.9, 4, "92% Cl 3s"], [24.8, 15.9, 4, "92% Cl 3s"], [25.5, 14.2, 2, "78% Cl 3s"], [51.9, 50.3, 5, "98% W 5p", "DFT's"], [52.5, 50.2, 1, "98% W 5p", "DFT's"], [88.0, 37.4, 2, "98% W 5s", "DFT's"]], "BEB_cross_section_Å²": {"10 eV": 0.134, "12 eV": 1.04, "15 eV": 4.71, "20 eV": 11.9, "30 eV": 20.9, "50 eV": 27.3, "70 eV": 28.0, "100 eV": 26.6, "200 eV": 20.3, "500 eV": 11.5, "1000 eV": 6.88}, "its_peak": {"eV": 66, "Å²": 28.1}, "BEB_rate_coefficient_for_Maxwellian_electrons_m³_per_s": {"kT = 2 eV": 7.3e-16, "kT = 3 eV": 6.2e-15, "kT = 5 eV": 4.1e-14, "kT = 10 eV": 2.1e-13}, "agreement": "Its first level, at 8.40 eV, is 1% below ωB97M-V's vertical ionisation energy without its spin–orbit shift. Its peak is 19% above that on Hartree–Fock's levels, and its rate at kT = 3 eV is 57% above theirs."}, "in_ωB97M-V": {"dipole_moment_D": 4.64, "mean_polarisability_Å³": 23.0}, "atoms_in_ωB97X-D3(BJ)_Å": "W 0.000 0.000 0.000; Cl -0.798 2.078 -0.645; Cl -1.669 -1.010 -1.212; Cl 0.673 -2.072 0.790; Cl 1.022 0.979 1.779; Cl 1.602 0.015 -1.598; As -2.006 -0.128 1.695; H -3.256 0.566 1.254; H -2.525 -1.506 1.961; H -1.861 0.398 3.091", "notes_on_the_results": {"doubts": ["ωB97M-V lies 0.33 eV outside the other functionals' range for the vertical ionisation energy, so the main value is unsure. In smaller compounds of transition metals where it did so, CCSD(T) usually lay towards the others."]}, "run_times": ["ωB97X-D3(BJ) relaxations of a neutral species, with its vibrations, and its single points in four functionals and with spin–orbit coupling, and its ions at that structure, its Hartree–Fock orbitals and its dipole in small fields, in PySCF (10 atoms): 4,654 s on 8 vCPUs (AMD EPYC).", "ωB97X-D3(BJ) single points of a neutral and its cation, with the neutral's Hartree–Fock orbitals and G0W0 levels, in PySCF (10 atoms): 438 s on 8 vCPUs (Intel Xeon)."]}